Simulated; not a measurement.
{"formula": "RbKCoBr4", "space_group": "P2_1/m", "property": "refractive index and optical absorption", "method": {"name": "r²SCAN+U+rVV10 by independent particles, moved to HSE06's gap, without excitons, local fields, phonons or spin–orbit coupling", "program": "dft", "known_error": "We have no test on magnets, and in our tests on 54 other crystals with direct gaps over 1.2 eV, it missed the refractive index measured below the gap by 3% on average."}, "notes": ["In a magnet one shift for all transitions is crude, and those within an ion's own shell, which colour many such crystals, are missing.", "The onsets share the error of HSE06's gap. In our tests on 44 magnetic insulators of 3d metals, HSE06 missed the measured gap, mostly an edge of absorption, by 0.7 eV on average, and was usually too wide.", "The remaining notes are on the crystal's structure and ground state.", "In our tests on five chlorides and bromides, the gap in r²SCAN with a U was up to 1.5 eV too narrow.", "r²SCAN+U+rVV10 can choose the wrong magnetic order, or give one to a crystal that really has none."], "values": {"refractive_index_at_long_wavelengths": 1.71, "electronic_permittivity": 2.91, "refractive_index_at_589_nm": 1.74, "birefringence_at_long_wavelengths": 0.009, "birefringence_at_589_nm": 0.007, "abbe_number": 32, "onset_of_direct_absorption_at_1_per_μm_eV": 4.32, "onset_above_band_gap_eV": 0.08, "onset_of_direct_absorption_at_10_per_μm_eV": 4.48, "direct_absorption_at_589_nm_per_μm": 0, "efficiency_of_an_ideal_solar_cell_0.5_μm_thick_by_direct_absorption_percent": 0.0}, "structure": {"cell": {"a": 7.106, "b": 7.361, "c": 9.428, "beta": 109.46}, "sites": [["Rb", "2e", 0.2154, 0.25, 0.4228], ["K", "2e", 0.288, 0.25, 0.9548], ["Co", "2e", 0.7078, 0.25, 0.797], ["Br", "2e", 0.891, 0.25, 0.0634], ["Br", "2e", 0.9127, 0.25, 0.6387], ["Br", "4f", 0.5161, 0.4943, 0.2601]], "relaxed_in": "r²SCAN+U+rVV10 (U = 2.3 eV on Co)", "starting_structure": "a calculated one from the Alexandria database"}, "ground_state": {"method": "r²SCAN+U+rVV10", "program": "dft", "energy_above_hull_meV_per_atom": 0, "magnetic_order": "antiferromagnetic"}, "notes_on_the_results": {"notes": ["Every transition is moved up by 0.97 eV, which makes the least direct gap 4.30 eV, as in HSE06. The band gap in HSE06 is 4.24 eV, and without phonons nothing is absorbed between the two.", "The transition across r²SCAN+U+rVV10's least direct gap is forbidden or nearly so: its Kane energy 2|p|²/m is under 0.01 eV. The first transition at that point whose mean Kane energy is 1 eV or more lies 2.02 eV higher.", "The polarisations' onsets lie close together: their spread, from where one reaches 1 per μm to where all do, is 0.06 eV.", "Up to 11 eV, the mean ε₂, smoothed by 0.1 eV, has peaks of 1.0 at 5.0 eV, 1.1 at 6.4 eV, 2.5 at 7.5 eV and 4.4 at 9.6 eV."]}, "run_times": {"this_property": ["HSE06 single point with band energies (28 atoms, 9 k-points, bands at 8 k-points, spin-polarised): 54 s on 32 vCPUs (Intel Xeon).", "r²SCAN+U+rVV10 single point with independent-particle optics (28 atoms, 45 k-points, 305 bands, k·p interpolation between the k-points, spin-polarised): 3.4 min on 16 vCPUs (AMD EPYC).", "r²SCAN+U+rVV10 single point with independent-particle optics (28 atoms, 45 k-points, 1 k-point for the optics, 85 empty bands, spin-polarised): 58 s on 16 vCPUs (AMD EPYC).", "Together these used 99 vCPU-minutes."]}}